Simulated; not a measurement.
{"formula": "TlGaSe2", "space_group": "C2/c", "property": "relaxed structure and ground state", "method": {"name": "rVV10", "program": "VASP 6.6.1", "in_general": "The crystal is relaxed with density functional theory in VASP, a plane-wave PAW code, using rVV10, a nonlocal van der Waals functional, with spin. DFT starts from a learned potential's guess (PET-MAD or PET-OMat) where that lies near the starting structure, and from the starting structure too where the guess goes far. A few collinear magnetic orders are tried wherever a moment survives, and the relaxation keeps the starting symmetry unless such an order lowers it. All this is at 0 K, for perfectly ordered crystals, without zero-point energy, spin–orbit coupling or a Hubbard U. VASP gives the energies, forces and stresses, and our own optimiser moves the atoms and the cell, with the stress corrected for the finite cutoff.", "caveats": ["Spin–orbit coupling, which is left out, may narrow this gap. In our tests on 202 insulators with thallium, pooled over methods from PBE and r²SCAN to hybrids and G₀W₀, it took 0.15 eV off the gap in the median, and up to 1.0."]}, "structure": {"cell": {"a": 10.973, "b": 10.969, "c": 15.836, "beta": 102.97}, "sites": [["Tl", "8f", 0.0586, 0.2175, 0.3928], ["Tl", "8f", 0.2089, 0.4573, 0.1181], ["Ga", "8f", 0.0959, 0.1713, 0.6617], ["Ga", "8f", 0.1521, 0.4187, 0.843], ["Se", "4e", 0, 0.446, 0.25], ["Se", "4e", 0, 0.9696, 0.25], ["Se", "8f", 0.0605, 0.2917, 0.9398], ["Se", "8f", 0.1965, 0.0537, 0.563], ["Se", "8f", 0.237, 0.2066, 0.2446]], "relaxed_in": "rVV10", "starting_structure": "a measured one from the Crystallography Open Database", "before_relaxation": {"space_group": "C2/c", "cell": {"a": 10.779, "b": 10.776, "c": 15.663, "beta": 99.99}, "sites": [["Tl", "8f", 0.0353, 0.1891, 0.386], ["Tl", "8f", 0.2156, 0.4377, 0.1136], ["Ga", "8f", 0.1, 0.191, 0.662], ["Ga", "8f", 0.145, 0.438, 0.839], ["Se", "4e", 0, 0.426, 0.25], ["Se", "4e", 0, 0.946, 0.25], ["Se", "8f", 0.048, 0.312, 0.938], ["Se", "8f", 0.207, 0.062, 0.571], ["Se", "8f", 0.238, 0.19, 0.248]]}}, "values": {"volume_Å3_per_atom": 29.02, "density_g_per_cm3": 6.18, "formation_energy_eV_per_atom": -0.542, "band_gap_eV": 1.04, "least_direct_gap_eV": 1.04, "magnetic_order": "none"}, "measured": ["Measured at an unlisted temperature: a = 10.779 Å, b = 10.776 Å, c = 15.663 Å and β = 99.99° (Johnsen et al., Chemistry of Materials, 2011; COD 4000782). The relaxed volume is 3.7% larger. In the measured cell, the relaxed fractional coordinates put the farthest atom 0.40 Å from its measured place."], "notes_on_the_results": {"notes": ["Relaxed TlGaSe₂: space group C2/c, 32 atoms in the primitive cell, 29.02 Å³ per atom, 6.18 g/cm³", "Neighbours: Tl1 has 7 Se at 3.31 to 3.63 Å [1 more Se at 4.25 Å]. Tl2 has 8 Se (6 at 3.38 to 3.46 and 2 at 3.97 to 3.99 Å), 2 Tl at 3.86 and 3.92 Å and 2 Ga at 3.92 and 3.99 Å. Ga1 and Ga2 have 4 Se at 2.45 to 2.48 Å [GaSe₄ tetrahedron, angles 102 to 115°]. Se1, Se2 and Se5 have 2 Ga at 2.46 to 2.48 Å (103 to 106° apart) and 4 Tl at 3.34 to 3.50 Å. Se3 has 2 Ga at 2.45 and 2.46 Å (103° apart) and 4 Tl (2 at 3.31 to 3.44 and 2 at 3.97 to 3.99 Å). Se4 has 2 Ga at 2.46 and 2.47 Å (106° apart) and 3 Tl (1 at 3.31, 1 at 3.43 and 1 at 3.63 Å). The shortest Ga–Ga distance is 3.83 Å.", "DFT ends in this structure both from the starting structure and from a learned potential's guess.", "Formation energy: −0.542 eV per atom, from hcp Tl (space group P6_3/mmc), α-Ga (space group Cmce) and trigonal Se (space group P3_121).", "Magnetism: no moments survive from a start with parallel spins.", "Band gap (rVV10): 1.04 eV, direct, at Γ. Spin–orbit coupling, which is left out, may narrow this gap. In our tests on 202 insulators with thallium, pooled over methods from PBE and r²SCAN to hybrids and G₀W₀, it took 0.15 eV off the gap in the median, and up to 1.0."]}, "run_times": {"this_calculation": ["The learned potential PET-MAD, first guess at the structure, which DFT may not use (32 atoms): 17 s on 4 vCPUs (Intel Xeon).", "VASP, rVV10 single point, 2 runs (32 atoms, 9 k-points, spin-polarised, light settings): 2.2 to 2.5 min each on 32 vCPUs (Intel Xeon).", "The learned potential PET-OMat, finite-difference Hessian to precondition DFT's relaxation, 4 runs (32 atoms): 10 to 13 s each on 4 vCPUs, summing to 45 s.", "VASP, rVV10 relaxation, 4 runs (32 atoms): from 13 min (9 k-points, 5 steps) to 20 min (9 k-points, 11 steps) on 32 vCPUs (AMD EPYC), summing to 63 min.", "VASP, rVV10 single point with band energies (32 atoms, 16 k-points, bands at 56 k-points): 12 min on 32 vCPUs (AMD EPYC).", "Together these used 43 vCPU-hours."]}}